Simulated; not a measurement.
{"formula": "ZnSnAsP", "space_group": "Cc", "property": "elastic stiffness", "method": {"name": "r²SCAN, from the stresses under strains of about 1% with the atoms relaxed, at 0 K", "program": "dft", "known_error": "In our tests of r²SCAN on semiconductors and insulators without moments, the bulk modulus was typically 6% from the measured one (167 crystals), and the shear modulus 4%, mostly too high (57)."}, "notes": ["The constants are the independent ones, in Voigt's notation, with x along a and y in the plane of a and b.", "The first three moduli are a polycrystal's, as Hill's means of Reuss's and Voigt's bounds, and they give the sound speeds and the Debye temperature. The hydrostatic bulk modulus is a single crystal's, in the limit of zero pressure. The minimum conductivity is Cahill's estimate of what vibrations alone would carry in the same solid fully disordered, at high temperature, and isn't the crystal's.", "An elastically stable crystal can still have unstable vibrations.", "The values leave out spin–orbit coupling."], "values": {"bulk_modulus_GPa": 67.7, "shear_modulus_GPa": 39.5, "young_modulus_GPa": 99.2, "poisson_ratio": 0.26, "elastically_stable": true, "elastic_constants_GPa": {"C11": 128, "C12": 24.8, "C13": 50.1, "C22": 127, "C23": 50.1, "C33": 105, "C44": 51.8, "C55": 51.9, "C66": 26.1, "C15": 0.1, "C25": 0.2, "C35": 0.2, "C46": 0.0}, "density_g_per_cm3": 5.04, "hydrostatic_bulk_modulus_GPa": 67.7, "bulk_modulus_bounds_GPa": [67.7, 67.7], "shear_modulus_bounds_GPa": [37.4, 41.6], "universal_anisotropy_index": 0.55, "bulk_over_shear_modulus": 1.71, "young_moduli_along_x_y_z_GPa": [104, 103, 71.5], "linear_compressibilities_along_x_y_z_per_TPa": [4.99, 5.0, 4.78], "longitudinal_sound_speed_km_per_s": 4.89, "transverse_sound_speed_km_per_s": 2.8, "mean_sound_speed_km_per_s": 3.11, "debye_temperature_K": 322, "minimum_lattice_thermal_conductivity_W_per_m_K": 0.7}, "structure": {"cell": {"a": 8.142, "b": 8.142, "c": 7.057, "beta": 125.21}, "sites": [["Zn", "4a", 0, 0.1351, 0], ["Sn", "4a", 0.0123, 0.3784, 0.5003], ["As", "4a", 0.1202, 0.1117, 0.7502], ["P", "4a", 0.1429, 0.3656, 0.2503]], "relaxed_in": "r²SCAN", "starting_structure": "a calculated one from the Open Quantum Materials Database"}, "ground_state": {"method": "r²SCAN", "program": "dft", "energy_above_hull_meV_per_atom": 2, "magnetic_order": "none"}, "notes_on_the_results": {"notes": ["The remaining notes are on the crystal's structure and ground state.", "At its size, the gap in r²SCAN is typically 20 to 40% too narrow, by our tests, and can be under half the real one."]}, "run_times": {"this_property": ["r²SCAN relaxation in a fixed cell for the elastic constants, 8 runs (8 atoms, 245 k-points): from 13 s (3 steps) to 36 s (5 steps) on 16 vCPUs (AMD EPYC), summing to 3.2 min."]}}